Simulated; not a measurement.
{"formula": "Rb2BrCl", "space_group": "R-3m", "property": "relaxed structure and formation energy", "method": {"name": "r²SCAN+rVV10", "program": "dft"}, "notes": ["A learned potential took the relaxation's first steps, and DFT finished it. No distortion of lower symmetry was looked for, except any that an order of spins or orbitals brings, so the crystal may be unstable against one.", "The hull is built from a list of measured and predicted phases of these elements, in the same method. Most of those were relaxed by a learned potential and then loosely by DFT, which in a few left the potential's cell as it was.", "The formation energy is relative to bcc Rb, solid Br₂ and Cl₂ molecules.", "Our list of phases has no other structure of this formula, so none was compared.", "The gap of a halide in r²SCAN+rVV10 is typically 25 to 35% too narrow, by our tests."], "values": {"formation_energy_eV_per_atom": -2.127, "energy_above_hull_meV_per_atom": 7, "cohesive_energy_eV_per_atom": 3.24, "band_gap_eV": 5.01, "gap_is_direct": true, "least_direct_gap_eV": 5.01, "density_g_per_cm3": 3.17, "volume_Å3_per_atom": 37.51, "magnetic_order": "none", "dimensions_of_bonding": 3, "is_polar": false, "nearest_neighbours_Å": {"Rb–Cl": 3.29, "Rb–Br": 3.4}, "neighbours": {"Rb": "3 Cl at 3.29 Å and 3 Br at 3.40 Å [RbCl₃Br₃ octahedron]", "Br": "6 Rb at 3.40 Å", "Cl": "6 Rb at 3.29 Å"}, "lowest_mixture_of_other_formulas": [{"formula": "RbBr", "space_group": "Pm-3m", "share_of_atoms": 0.5, "formation_energy_eV_per_atom": -1.985, "structure_is_from": "the Materials Project"}, {"formula": "RbCl", "space_group": "Pm-3m", "share_of_atoms": 0.5, "formation_energy_eV_per_atom": -2.282, "structure_is_from": "the Materials Project"}], "energy_above_that_mixture_meV_per_atom": 7}, "structure": {"cell": {"a": 4.733, "c": 23.203}, "sites": [["Rb", "6c", 0, 0, 0.2459], ["Br", "3a", 0, 0, 0], ["Cl", "3b", 0, 0, 0.5]], "relaxed_in": "r²SCAN+rVV10", "before_relaxation": {"source": "a calculated one from the Alexandria database", "space_group": "R-3m", "cell": {"a": 4.813, "c": 24.092}, "sites": [["Rb", "6c", 0, 0, 0.2458], ["Br", "3a", 0, 0, 0], ["Cl", "3b", 0, 0, 0.5]]}}, "notes_on_the_results": {"notes": ["The RbBr in the mixture lies 3 meV per atom below its usual form, which is in space group Fm-3m (COD 9009737).", "The RbCl in the mixture lies 5 meV per atom below its usual form, which is in space group Fm-3m (COD 9009736).", "The relaxed crystal is itself among the listed phases, one from Alexandria.", "No moments survive from a start with parallel spins.", "The band gap is direct, at Γ."], "on_the_method": {"known_error": "On compounds with a large volume per atom in our tests, it missed measured formation enthalpies by 0.06 eV per atom and volumes by 1.7% on average. Its competing phases and elements may have used any of our builds. Put on one zero, their energies agreed within 0.13 meV per atom in nine of ten, but about one magnetic run in fifty ended in another state."}}, "run_times": {"relaxation_and_ground_state": ["The learned potential PET-MAD, first guess at the structure, which DFT may not use (4 atoms): 7 s on 4 vCPUs (Intel Xeon).", "r²SCAN+rVV10 single point (4 atoms, 64 k-points, spin-polarised): 4 s on 4 vCPUs (AMD EPYC).", "r²SCAN+rVV10 relaxation, 2 runs (4 atoms): 4 s (64 k-points, 5 steps) and 8 s (256 k-points, 2 steps) on 4 vCPUs.", "r²SCAN+rVV10 single point with band energies, 2 runs (4 atoms, 64 k-points): 4 s (bands at 48 k-points) and 5 s (bands at 3 k-points) on 4 vCPUs.", "Together these used 2.1 vCPU-minutes."]}}